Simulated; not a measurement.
{"formula": "YPd9Sn2", "space_group": "P4/mmm", "property": "orbital make-up of the electronic states", "method": {"name": "r²SCAN, with Löwdin's projections of the states", "program": "our DFT code", "known_error": "In our tests on 61 crystals, our DFT code and VASP agreed within 0.05 eV on a centre and 1 point on a share nine times in ten, but another choice of orbitals often changes a share by 10 to 60% of itself, and typically moves a centre by 0.1 eV, or by 0.3 for an early metal's d and 0.7 for a metal's p."}, "notes": ["Our DFT code projects the states on free atoms' orbitals, made orthogonal by Löwdin's method, and our own script averages over energy, so counts and shares are approximate.", "A shell's centre is the mean energy of the middle 80% of its filled states, over all its element's atoms, and its marks are the means around their 10% and 90% points. Its count includes its share of the bonds, so a formally empty shell has one too.", "Energies are from the Fermi level, and states are counted down to −12 eV, or −17 for Y 4d, Sn 5s and Sn 5p. A shell may have gaps between its marks, so its centre is a mean and needn't be a level. Weight in a distant band can pull a mark far out, and the centre too.", "Densities of states are of both spins, and are converged to about 5%, except beside narrow peaks and in dips. Those at the Fermi level are averaged over about 0.1 eV, so beside a steep edge they take in its tail.", "The rest of the states lies in shells that aren't named, such as most elements' outer s, or in no orbital, as between the atoms. Most metals' empty p shells aren't projected on, so their neighbours' counts and shares take in part of that weight.", "The d shell of Y is wide enough to take in part of the neighbours' states, so its weight in the filled states and at the Fermi level can be too high.", "These states are calculated without spin–orbit coupling, which would split Sn 5p."], "values": {"filled_shells": {"Y 4d": {"electrons_per_atom": 2.0, "centre_eV": -2.79, "lower_mark_eV": -4.6, "upper_mark_eV": -0.8}, "Pd 4d": {"electrons_per_atom": 9.4, "centre_eV": -2.76, "lower_mark_eV": -4.5, "upper_mark_eV": -1.1}, "Sn 5s": {"electrons_per_atom": 1.4, "centre_eV": -7.62, "lower_mark_eV": -9.5, "upper_mark_eV": -1.0}, "Sn 5p": {"electrons_per_atom": 2.3, "centre_eV": -4.36, "lower_mark_eV": -5.8, "upper_mark_eV": -1.5}}, "states_at_the_fermi_level_per_eV_per_atom": 0.16, "mean_states_per_eV_per_atom_in_ranges_from_the_fermi_level": {"−1.5 to 0 eV": 0.98, "−0.3 to 0 eV": 0.29, "0 to 0.3 eV": 0.19, "0 to 1.5 eV": 0.31}, "shares_at_the_fermi_level_percent": {"Pd 4d": 44, "Sn 5p": 16, "Y 4d": 8, "Sn 5s": 2, "the rest": 30}, "states_at_the_fermi_level_per_eV_per_atom_of_its_element": {"Y 4d": 0.16, "Pd 4d": 0.096, "Sn 5s": 0.02, "Sn 5p": 0.16}}, "structure": {"cell": {"a": 4.047, "c": 12.024}, "sites": [["Y", "1a", 0, 0, 0], ["Pd", "1c", 0.5, 0.5, 0], ["Pd", "2e", 0, 0.5, 0.5], ["Pd", "2h", 0.5, 0.5, 0.337], ["Pd", "4i", 0, 0.5, 0.174], ["Sn", "2g", 0, 0, 0.3359]], "relaxed_in": "r²SCAN", "starting_structure": "a calculated one from the Alexandria database"}, "ground_state": {"method": "r²SCAN", "program": "our DFT code", "energy_above_hull_meV_per_atom": 3, "magnetic_order": "none"}, "notes_on_the_results": {"notes": ["Within 1.5 eV of the Fermi level the density of states, per eV and atom and averaged over about 0.1 eV, is highest (1.77) at the lower end of that range. Within 1.5 eV of the Fermi level it is lowest (0.16) at the Fermi level."]}, "run_times": {"this_property": ["Our DFT code, r²SCAN single point with density of states (12 atoms, 243 k-points, 1,536-point k-mesh for the density of states): 26 s on 16 vCPUs (AMD EPYC)."]}}